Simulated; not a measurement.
{"formula": "La2Ni4GaP3", "space_group": "P-4m2", "property": "surface energy and work function", "of": {"face": "(1 0 0)", "terminations": ["LaNi2P2, with LaNi2GaP at 2.03 Å beneath it as cut", "LaNi2GaP, with LaNi2P2 at 2.03 Å beneath it as cut"]}, "method": {"name": "r²SCAN on a slab", "program": "dft", "known_error": "In our r²SCAN tests, work functions were 0.2 eV too low on average and up to 0.7 (37 faces of 16 crystals), and five elements' mean surface energies within 21% of measurement; compounds' are untested."}, "notes": ["The slab has no spin, so any moment that Ni would take up at the face is left out.", "The surface stress is rough: in our test on one face of a metal, it went from 0.8 to 1.9 N/m with the mesh and the thickness.", "The slab's two sides differ, so its energy and stress are their means, and any pair of numbers is in the order of the terminations.", "The slab is bare and stoichiometric. A learned potential (PET-OMat) chose its cut and starting positions, from which r²SCAN relaxed it, with its middle held. A reconstruction may have been missed, and no other thickness was tried."], "values": {"mean_surface_energy_J_per_m2": 1.23, "work_function_eV": [3.69, 3.87], "mean_tensile_surface_stress_averaged_over_directions_N_per_m": 2.7, "outer_atoms_move_out_from_slab_middle_A": [{"La": 0.01, "Ni": {"least": -0.36, "greatest": 0.03}, "P": -0.01}, {"La": 0.01, "Ni": {"least": -0.38, "greatest": -0.1}, "Ga": 0.34, "P": -0.04}]}, "structure": {"cell": {"a": 4.057, "c": 9.522}, "sites": [["La", "2g", 0, 0.5, 0.2438], ["Ni", "1a", 0, 0, 0], ["Ni", "1b", 0.5, 0.5, 0], ["Ni", "2g", 0, 0.5, 0.6271], ["Ga", "1c", 0.5, 0.5, 0.5], ["P", "1d", 0, 0, 0.5], ["P", "2g", 0, 0.5, 0.8742]], "relaxed_in": "r²SCAN", "starting_structure": "a calculated one from the Alexandria database", "slab": {"atoms": 30, "thickness_A": 12.2, "surface_cell": {"a": 4.06, "b": 9.52, "gamma": 90.0}}}, "ground_state": {"method": "r²SCAN", "program": "dft", "energy_above_hull_meV_per_atom": 54, "magnetic_order": "none"}, "notes_on_the_results": {"notes": ["The cut breaks 15.5 La–Ni (3.08 to 3.12 Å), 12.9 La–P (3.08 to 3.17 Å), 7.8 Ni–P (2.36 Å), 5.2 Ni–Ni (2.87 Å), 2.6 La–Ga (3.17 Å) and 2.6 Ni–Ga (2.36 Å) bonds per nm², besides 5.2 Ga–P (2.87 Å) contacts, for the two new faces together."]}, "run_times": {"this_property": ["The learned potential PET-OMat, first guess at the structure, which DFT may not use (10 atoms): 7 s on 4 vCPUs (AMD EPYC).", "The learned potential PET-OMat, screening and relaxations of candidate slabs, 3 runs (at most 112 atoms): from 30 s (1 face) to 3.8 min (13 faces) on 16 vCPUs, summing to 5.4 min.", "r²SCAN relaxation in a fixed cell, 4 runs (cell with vacuum): from 36 s (40 atoms, 49 k-points, 5 steps) to 2.4 min (50 atoms, 28 k-points, 6 steps) on 16 vCPUs, summing to 4.9 min.", "r²SCAN single point, 8 runs: from 21 s (10 atoms, 1,372 k-points) to 3.0 min (50 atoms, 50 k-points, cell with vacuum) on 16 vCPUs (Intel Xeon), summing to 9.5 min.", "Together these used 5.3 vCPU-hours.", "These runs were for 4 cuts of its faces together."]}}